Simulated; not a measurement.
{"material": "amorphous Ge₄₇Sb₂₁Te₃₂", "family": "selector and phase-change alloys", "design": {"base": "Ge", "second": "Te", "second_percent": 32, "third": "Sb", "third_percent": 21, "fourth": null, "fourth_percent": 0}, "nominal_atomic_percent": {"Ge": 47.0, "Sb": 21.0, "Te": 32.0}, "method": "One cell of this glass, which learned potentials quenched from the melt and DFT then relaxed. One cell's values scatter about the glass's. The melts were cooled under a load, which was chosen to bring six trial glasses near their measured densities. So fast a quench leaves more disorder than a real glass has, and the composition may really crystallise or unmix. VASP then calculated the cells in r²SCAN+rVV10 at one k-point, without spin. A cell counts as relaxed if no force is over 0.15 eV/Å. A learned potential proposes how the ions follow a strain or a field, and directions in which it slides are pinned. That can leave one cell's modulus a fifth too high. The moduli are Voigt's averages, an upper bound. Neighbours are counted within 0.4 Å of the sum of their covalent radii but not across four-membered rings, and their means are over the atoms. The mean bond length averages each kind of bond's median. The formation energy is from the elements' crystals and molecules, whose runs had their own cutoff and k-meshes, with no correction. The electrons' responses are plain r²SCAN's. The spectrum is of independent electrons on a finer mesh, with the empty bands raised by HSE06's shift. Tauc's line is fitted where α is 100,000 to 400,000 per cm. The index is at 1550 nm, from that spectrum alone. The index leaves out the defects' absorption, below the Tauc gap or under 0.25 eV in r²SCAN. A nearly gapless cell's index can be a fifth from the others'.", "check_against_measurements": {"summary": "Against measurements on chalcogenide films and glasses, this method's mean error, and its root-mean-square error in a change, were: density 3% low and 4% (32 cases, and 1 with no value); Young's modulus 14% low and 20% (32 cases); index 7% high and 11% (18 cases); dielectric constant κ 4% high and 24% (8 cases, and 2 with no value); Tauc gap 22% low and 29% (27 cases). Over amorphous materials of all sorts, they were 1% high and 2% for 50 bond lengths, and 1% high and 13% for 53 coordination numbers. Between like materials the Tauc gap did no better than predicting no change. There were too few cases to judge dielectric constant κ. No formation energy or thermal conductivity was compared.", "properties": {"density": {"bar": "met", "least_change_taken_as_resolved": "10%"}, "Young's modulus": {"bar": "missed, with an error in a change of 20%, against a bar of 13% and 44% for predicting no change", "least_change_taken_as_resolved": "22%"}, "refractive index": {"bar": "missed, with an error in a change of 11%, against a bar of 3.5% and 22% for predicting no change", "least_change_taken_as_resolved": "13%"}, "mean bond length": {"bar": "missed, with an error in a change of 2.7% among films, against a bar of 2% and 22% for predicting no change", "least_change_taken_as_resolved": "4%"}, "mean coordination number": {"bar": "missed, with an error in a change of 13% (15% among films), against a bar of 10% and 69% for predicting no change", "least_change_taken_as_resolved": "17%"}}, "failed": {"Tauc gap, between like materials": "an error in a change of 29%, against a bar of 9% and 24% for predicting no change"}}, "atoms_in_the_cell": {"Ge": 46, "Sb": 20, "Te": 31}, "density_g_per_cm3": 5.708, "youngs_modulus_gpa": 41.566, "mean_coordination": 3.196, "mean_bond_length_angstrom": 2.673, "formation_energy_ev_per_atom": 0.087, "bulk_modulus_gpa": 27.386, "shear_modulus_gpa": 16.666, "failures": [], "structure_from_the_learned_potential": {"cubic_cell_side_angstrom": 14.189, "positions_angstrom": {"Ge": [[6.074, 10.267, 0.0], [14.011, 8.511, 8.429], [10.258, 9.946, 13.353], [10.937, 8.587, 11.253], [12.936, 13.925, 11.452], [1.034, 5.449, 1.698], [2.182, 13.87, 11.172], [3.549, 9.321, 9.8], [12.742, 7.113, 6.79], [13.052, 5.357, 10.572], [11.954, 5.252, 8.299], [8.366, 13.773, 12.367], [9.486, 5.088, 8.4], [1.841, 9.501, 1.949], [3.158, 2.846, 3.765], [2.243, 8.136, 8.1], [4.199, 10.58, 4.844], [2.754, 8.713, 5.712], [13.328, 11.717, 4.052], [7.298, 1.888, 8.175], [7.417, 3.64, 11.863], [3.606, 12.965, 4.546], [0.842, 8.454, 12.361], [14.142, 2.56, 13.148], [4.465, 7.621, 11.343], [3.86, 6.902, 4.454], [2.491, 1.431, 1.641], [11.471, 11.224, 2.368], [0.423, 0.182, 6.562], [2.198, 5.17, 3.935], [5.636, 3.29, 3.705], [8.291, 11.586, 13.785], [3.856, 11.205, 13.372], [3.863, 8.087, 2.332], [8.925, 11.07, 8.619], [2.833, 5.385, 14.159], [1.381, 5.054, 10.317], [5.859, 10.488, 6.646], [14.158, 8.915, 0.4], [2.36, 6.545, 12.054], [8.866, 4.053, 6.212], [5.052, 10.989, 8.903], [4.82, 6.557, 0.717], [6.43, 6.78, 4.636], [13.723, 10.992, 8.124], [13.277, 7.839, 10.758]], "Sb": [[1.996, 10.675, 11.451], [12.574, 11.068, 14.144], [12.572, 7.36, 3.822], [11.774, 3.362, 12.199], [6.437, 7.795, 13.166], [12.922, 6.667, 0.961], [8.04, 7.103, 9.488], [12.156, 3.984, 4.176], [2.396, 11.999, 1.219], [9.901, 1.572, 6.372], [1.963, 2.595, 11.409], [5.055, 0.269, 6.324], [0.515, 9.35, 4.233], [12.502, 11.499, 10.465], [12.414, 2.985, 6.887], [10.288, 9.1, 3.439], [9.443, 1.618, 1.442], [2.897, 5.535, 8.088], [7.027, 13.998, 9.886], [4.264, 13.512, 9.012]], "Te": [[2.785, 2.008, 6.335], [5.599, 2.277, 10.324], [9.301, 2.876, 9.859], [10.522, 4.105, 0.575], [4.464, 13.596, 12.579], [6.213, 4.41, 6.072], [9.045, 12.368, 2.045], [3.785, 3.001, 13.783], [6.164, 7.97, 7.11], [0.659, 5.27, 6.154], [11.374, 1.222, 3.938], [9.682, 6.349, 11.786], [10.882, 0.279, 13.06], [9.669, 5.289, 4.079], [1.825, 12.101, 7.439], [13.527, 1.669, 9.835], [0.985, 13.738, 3.931], [4.747, 13.406, 2.233], [0.365, 14.143, 13.524], [7.234, 1.55, 13.738], [7.285, 1.295, 3.595], [0.152, 2.974, 1.564], [8.04, 11.833, 6.278], [10.381, 13.07, 9.388], [5.492, 5.615, 10.023], [7.106, 10.555, 10.469], [5.839, 9.75, 2.734], [9.646, 8.01, 0.884], [10.455, 8.928, 8.555], [12.113, 12.139, 6.33], [6.545, 4.951, 1.848]]}}, "structure_relaxed_by_dft": {"cubic_cell_side_angstrom": 14.146, "positions_angstrom": {"Ge": [[6.164, 10.266, 14.057], [13.822, 8.497, 8.486], [10.294, 9.844, 13.422], [10.598, 8.881, 11.074], [12.885, 13.892, 11.421], [1.009, 5.452, 1.736], [2.123, 13.748, 11.172], [3.454, 9.294, 9.771], [12.414, 7.282, 6.878], [12.981, 5.415, 10.532], [11.966, 5.227, 8.221], [8.486, 13.551, 12.156], [9.52, 4.934, 8.362], [1.825, 9.424, 2.005], [3.23, 2.826, 3.748], [2.107, 8.086, 8.116], [4.099, 10.585, 4.778], [2.791, 8.65, 5.783], [13.306, 11.682, 4.236], [7.173, 2.026, 8.142], [7.524, 3.572, 11.847], [3.635, 13.03, 4.542], [0.736, 8.42, 12.349], [14.118, 2.567, 13.123], [4.393, 7.625, 11.316], [3.902, 6.866, 4.448], [2.632, 1.407, 1.65], [11.437, 11.217, 2.576], [0.568, 0.231, 6.575], [2.271, 5.113, 3.912], [5.676, 3.362, 3.614], [8.425, 11.562, 13.824], [3.893, 11.159, 13.385], [3.91, 8.109, 2.351], [8.829, 10.76, 8.509], [2.8, 5.375, 0.011], [1.352, 5.036, 10.316], [5.772, 10.555, 6.586], [14.08, 8.88, 0.463], [2.302, 6.533, 12.048], [8.879, 3.934, 6.165], [5.032, 10.916, 8.917], [4.803, 6.577, 0.71], [6.462, 6.8, 4.59], [13.617, 10.974, 8.144], [12.97, 7.942, 10.838]], "Sb": [[1.994, 10.626, 11.518], [12.534, 11.06, 0.143], [12.597, 7.295, 3.961], [11.755, 3.368, 12.077], [6.395, 7.758, 13.092], [12.79, 6.634, 0.969], [8.182, 7.067, 9.304], [12.187, 3.937, 4.062], [2.401, 11.923, 1.275], [10.079, 1.519, 6.425], [1.973, 2.596, 11.376], [5.24, 0.206, 6.369], [0.528, 9.3, 4.349], [12.455, 11.419, 10.559], [12.586, 3.029, 6.785], [10.238, 9.016, 3.616], [9.406, 1.617, 1.401], [2.877, 5.512, 8.082], [6.875, 13.987, 9.775], [4.174, 13.431, 8.909]], "Te": [[2.867, 2.031, 6.316], [5.557, 2.328, 10.337], [9.339, 2.677, 9.802], [10.488, 4.127, 0.471], [4.446, 13.568, 12.555], [6.249, 4.419, 6.034], [9.059, 12.45, 2.15], [3.82, 3.0, 13.756], [6.105, 8.033, 7.018], [0.735, 5.357, 6.034], [11.344, 1.156, 3.922], [9.642, 6.417, 11.663], [10.909, 0.163, 13.125], [9.689, 5.263, 4.078], [1.759, 11.943, 7.329], [13.457, 1.655, 9.778], [0.94, 13.719, 3.922], [4.775, 13.37, 2.18], [0.369, 14.085, 13.508], [7.272, 1.426, 13.581], [7.249, 1.309, 3.51], [0.226, 2.932, 1.584], [7.747, 12.204, 6.371], [10.297, 12.839, 9.391], [5.463, 5.687, 9.935], [6.994, 10.472, 10.621], [5.892, 9.78, 2.713], [9.697, 7.958, 1.021], [10.129, 8.571, 7.283], [12.011, 12.207, 6.445], [6.589, 4.96, 1.746]]}}, "run_times": ["melt and quench on a learned NEP in LAMMPS, and an anneal on PET-MAD-S 1.6, 6 runs (97 to 103 atoms): 1,006 to 2,099 s each on 4 vCPUs (AMD EPYC).", "r²SCAN+rVV10 relaxation in VASP, 6 runs (97 to 103 atoms): 560 to 1,173 s each on 16 vCPUs (AMD EPYC, Intel Xeon).", "r²SCAN response to a field in VASP (97 atoms): 3,000 s on 16 vCPUs (AMD EPYC).", "r²SCAN+rVV10 force constants in VASP (97 atoms): 620 s on 16 vCPUs (AMD EPYC).", "r²SCAN+rVV10 elastic constants in VASP, 6 runs (97 to 103 atoms): 805 to 1,610 s each on 16 vCPUs (AMD EPYC).", "HSE06 levels in VASP, 4 runs (97 to 103 atoms): 193 to 342 s each on 16 vCPUs (AMD EPYC).", "r²SCAN optical spectrum in VASP, 4 runs (97 to 103 atoms): 444 to 645 s each on 16 vCPUs (AMD EPYC, Intel Xeon).", "r²SCAN response to a field in VASP, with no result, 3 runs: 51 to 4,902 s each on 16 vCPUs (AMD EPYC, Intel Xeon)."]}